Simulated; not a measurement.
{"formula": "Sc2InN", "space_group": "P6_3/mmc", "property": "Bader charges", "method": {"name": "r²SCAN, with Bader's analysis of the density", "program": "our DFT code", "known_error": "In our tests on over 100 crystals, our DFT code's and VASP's mean charges of an element differed by 0.01 e in the median, and by about 0.3 e at most, in perchlorates, where our DFT code's match a calculation with all the electrons."}, "notes": ["A Bader charge is not an oxidation state: in a salt it's usually smaller, and in an alloy it also counts how the atoms share the space.", "Our own script averages the atoms' charges, and gives any maximum of the density on a bond between two like atoms of a non-metal or metalloid to those atoms.", "Electrons between the atoms, as in an electride, count as an atom's unless the density has a maximum there."], "structure": {"cell": {"a": 3.267, "c": 14.837}, "sites": [["Sc", "4f", "1/3", "2/3", 0.5808], ["In", "2c", "1/3", "2/3", 0.25], ["N", "2a", 0, 0, 0]], "relaxed_in": "r²SCAN", "starting_structure": "a calculated one, made by putting other elements into a structure from the Materials Project or the Crystallography Open Database and relaxing it with the learned potential PET-OMat"}, "values": {"mean_charges_e": {"Sc": 1.59, "In": -1.15, "N": -2.03}, "mean_basin_volumes_Å3": {"Sc": 11.1, "In": 31.4, "N": 15.1}}, "ground_state": {"method": "r²SCAN", "program": "our DFT code", "energy_above_hull_meV_per_atom": 40, "magnetic_order": "none"}, "run_times": {"this_property": ["Our DFT code, r²SCAN single point with Bader charges (8 atoms, 900 k-points): 14 s on 4 vCPUs (AMD EPYC)."]}}